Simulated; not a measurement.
{"formula": "Cu2B2SeS3", "space_group": "C2", "property": "piezoelectric response", "method": {"name": "r²SCAN, from the Berry phases and stresses of strained cells, the Born charges and the vibrations at Γ, at 0 K", "program": "dft", "known_error": "In our tests of r²SCAN on three crystals like wurtzite, d₃₃ was 2 to 20% from the measured one, and a soft crystal's coefficients, or those whose electrons' and atoms' parts largely cancel, can be much further off."}, "notes": ["The coefficients are the independent ones of one domain, in Voigt's notation, with x along a and y in the plane of a and b. e is for a held strain, and d for a free crystal.", "The remaining notes are on the crystal's structure and ground state.", "r²SCAN puts Cu's and Ag's filled d levels too high, so such a compound's gap is typically 0.6 to 1.1 eV too narrow, and can close."], "caution": "Some of these results are doubtful; see the notes after them.", "values": {"largest_longitudinal_e_C_per_m2": 0.13, "largest_longitudinal_d_pC_per_N": 0.8, "largest_shear_d_pC_per_N": 2.4, "size_of_hydrostatic_d_pC_per_N": 0.2, "largest_longitudinal_g_mV_m_per_N": 9.1, "largest_thickness_coupling_k2_percent": 0.1, "largest_shear_thickness_coupling_k2_percent": 0.3, "largest_clamped_film_e31f_C_per_m2": 0.22, "largest_harvesting_figure_GPa": 0.6, "e_C_per_m2": {"e14": 0.18, "e16": -0.07, "e21": -0.03, "e22": -0.02, "e23": -0.04, "e25": 0.06, "e34": 0.09, "e36": 0.01}, "d_pC_per_N": {"d14": 2.2, "d16": -0.7, "d21": 0.1, "d22": 0.0, "d23": -0.3, "d25": 1.2, "d34": 1.1, "d36": 0.2}, "elastic_constants_GPa": {"C11": 202, "C12": 86.7, "C13": 61.7, "C22": 174, "C23": 83.4, "C33": 204, "C44": 82.9, "C55": 54.8, "C66": 85.0, "C15": -23.2, "C25": 1.7, "C35": 16.1, "C46": -5.6}}, "structure": {"cell": {"a": 10.436, "b": 5.014, "c": 5.116, "beta": 118.37}, "sites": [["Cu", "4c", 0.1335, 0, 0.8728], ["B", "4c", 0.1283, 0.5226, 0.3879], ["Se", "2a", 0, 0.3104, 0], ["S", "2b", 0, 0.7168, 0.5], ["S", "4c", 0.2499, 0.7674, 0.3059]], "relaxed_in": "r²SCAN", "starting_structure": "a calculated one from the Open Quantum Materials Database"}, "ground_state": {"method": "r²SCAN", "program": "dft", "energy_above_hull_meV_per_atom": 21, "magnetic_order": "none"}, "notes_on_the_results": {"notes": ["The longitudinal e is largest in size along (x, y, z) = (−0.70, 0.60, 0.39), at −0.13 C/m². Of that, −0.56 comes from the electrons with the atoms held, and +0.43 from the atoms' shifts.", "A plate's most nearly longitudinal thickness vibration has a coupling k² of up to 0.1%, with the plate's normal along (x, y, z) = (−0.70, 0.60, 0.39). Along it, the static permittivity with the cell held is 9.2, and the stiffness against stretching is 231 GPa. A shear thickness vibration's k² is up to 0.3%, with the normal along (x, y, z) = (0.44, 0.00, 0.90). Its motion is along (x, y, z) = (0.00, 1.00, 0.00), with an e of 0.13 C/m² in size and a stiffness at zero field of 78.9 GPa. The static permittivity along that normal is 9.5.", "In a film that its substrate holds in the plane, the transverse coefficient e₃₁,f, which is the charge on its faces for a stretch in the plane, is up to 0.22 C/m² in size, with the film's normal along (x, y, z) = (0.90, 0.19, 0.39). With that normal, e₃₁,f is −0.22 C/m² for a stretch along (x, y, z) = (−0.16, −0.69, 0.71), against +0.18 for one across that. Of the −0.22, −0.49 comes from the electrons with the atoms held, and +0.27 from the atoms' shifts, to which the vibration at 533 cm⁻¹ (79% B and 18% S, by kinetic energy) gives +0.24. The harvesting figure e₃₁,f²/ε is up to 0.6 GPa, with the normal along (x, y, z) = (0.91, 0.19, 0.38), where the film's relative permittivity is 9.4.", "In size, the largest longitudinal d is 0.8 pC/N, along (x, y, z) = (0.46, 0.57, 0.68). The largest voltage coefficient g of a plate with electrodes on its faces, which is d over the free crystal's permittivity, both along its normal, is 9.1 mV m/N, along (x, y, z) = (0.46, 0.57, 0.67). The largest shear coefficient of any cut is 2.4 pC/N in size, with the field along (x, y, z) = (0.95, 0.00, 0.31), and the shear in the plane normal to the field. The hydrostatic coefficient, which is the polarisation that an equal pressure on all sides gives, is 0.2 pC/N in size. For a field along the polar axis, in whichever sense gives the larger result, the least of the three principal strain coefficients is −0.5 pC/N. That is no further from zero than its error of 0.8 pC/N, so its sign isn't settled.", "The electrons' and the atoms' parts largely cancel, so e and the figures that follow from it are rough."]}, "run_times": {"this_property": ["r²SCAN DFPT Γ-point phonons, permittivity and Born charges with their ground state (8 atoms, 128 k-points, further k-points of its own for the field's response): 28 s on 16 vCPUs (AMD EPYC).", "r²SCAN single point with Berry-phase polarisation, 8 runs (8 atoms, 7×7×7 k-mesh): 37 to 63 s each on 4 vCPUs (AMD EPYC), summing to 6.3 min.", "r²SCAN single point with Berry-phase polarisation (8 atoms, 7×7×7 k-mesh): 22 s on 16 vCPUs (AMD EPYC).", "Together these used 39 vCPU-minutes."]}}